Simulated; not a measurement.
{"what": "the Cl 2p, Si 2p and O 1s XPS lines at a defect", "defect": "a dangling bond on Si, backed by three O", "passivant": "Cl", "place": "4.6 Å into the amorphous SiO₂ from interface 1, the Si face, (0001), of 4H-SiC under SiO₂", "stack": "SiO₂ on the polar faces of 4H-SiC", "series": ["XPS lines: one dangling bond's passivants (at H189, a dangling bond on Si, backed by three O) in a stack of SiO₂ on the polar faces of 4H-SiC, by the passivant", "XPS lines: Cl on the dangling bonds in a stack of SiO₂ on the polar faces of 4H-SiC"], "model": "The clean cell has 282 atoms and is 11.1 × 11.1 Å in the plane. It repeats 15 Å of 4H-SiC and 11 Å of amorphous SiO₂, with no vacuum. In the plane the 4H-SiC has r²SCAN's lattice constant (a = 3.078 Å). The film is one small, fully bonded network of about 2.2 g/cm³, which stands in for the glass. Interface 1 has 11 Si–O bonds to the film, with one C adatom on three Si. Interface 2 has eight C–Si and three C–O bonds to the film. The cell is one of 48 networks that were annealed by switching bonds under a model of springs, with eight H atoms on chosen sorts of site. The learned potential PET-MAD relaxed the lowest, and r²SCAN chose among eight for a low energy, a clean gap, a small field in the channel and a usual density. The cell was aged until 47 anneals and pushes with PET-MAD proposed nothing that r²SCAN put 0.01 eV lower. r²SCAN then relaxed its atoms and its period. A real interface has many local structures, and this is only one.", "method": "XPS binding energies by ΔSCF in VASP 6.6.1, with plane waves to 420 eV and PAW potentials, in the screened hybrid HSE06, the meta-GGA r²SCAN and the GGA PBEsol, each self-consistent. A binding energy is the total energy with one core electron taken from one atom, less the ground state's, with the atoms held. The valence electrons relax about the hole. The hole is spherical and has no spin, and the other core electrons are frozen, so there are no multiplets, spin–orbit splittings, satellites or widths. The structures were relaxed beforehand in our DFT code's HSE06. The runs have the one k-point (¼, ¼, ¼). The electron leaves the cell, and the hole's periodic images are removed by this study's own solution of Komsa and Pasquarello's model, with the layers' calculated optical permittivities. That leaves a lone hole at its nearest interface, with the thick layer on each side going on for ever, and with any layer of under 8.5 Å between them as it is. No layer has free carriers. The defect has the lowest form that a search found near its site, from starts that were built by rule or proposed by learned potentials. It's named as it was built, and its bonds show what it became. Only a few of the added and near atoms have a hole. Most near ones were picked for a bond to an added atom or for the largest change of their potential in our DFT code, so they aren't typical. Each charge has the spin that a search for lower electronic states found in our DFT code, and keeps it with the hole. Of the charges that stayed at the defect, those given are up to three that HSE06 has lowest as the Fermi level crosses the gap of 4H-SiC, with the one at its top, and the neutral one of a bare O vacancy. None under −4 was tried, and those over +4 only for some impurities and added protons. The defect's own images are removed by that model too, with static permittivities, and its cell is lined up with the clean stack at the far atoms. The PAW files are C, Cl_GW, H, O and Si_GW. VASP's warning from BRMIX comes once, as a charged cell's run starts from neutral atoms' densities, and is harmless there. Where mixing didn't settle, a run went on by direct minimisation, and any error from FEXCP is that first try's.", "known_errors": "Against measurements, this study's HSE06 values (r²SCAN's at metals) were off on average by 0.32 eV (28.4%) in 55 shifts of atoms at interfaces or defects (with the right sign in 50 of the 51 of 0.3 eV or more), 0.33 eV (12.1%) in 16 shifts between layers (with the right sign in 16 of the 16 of 0.3 eV or more) and 0.42 eV (42% of a typical shift of 1 eV) in 38 lines counted from another element's or from a metal's Fermi level. Our marks are 25% with nine right signs in ten for each of the first two groups, and 0.5 eV for the third. By those, the first misses. Without GeO₂'s values, whose miss led us to change Ge's PAW file, the first group was 0.29 eV (26.6%) off, and the first misses. 49 more measured values have no calculated one. A measured peak's assignment to a bonding is itself often inferred, and some were measured on another shell, as Ga's and Ge's 3d. Of the shifts in the first two groups, Si's 36 were 0.20 eV (10.8%) off; O's 12 were 0.50 eV (32.1%) off. As a test of the frozen core, HSE06's shifts between gas molecules were set against all-electron ΔSCF in PySCF: Cl 2p was, on average over 2 shifts, 0.04 eV (4%) too large; Si 2p was, on average over 5 shifts, 0.26 eV (12%) too large; O 1s was, on average over 15 shifts, 0.02 eV (1%) off. In r²SCAN, a cell of twice the area moved six shifts in three clean stacks by up to 0.04 eV (4% of a shift of 1 eV), and a 4 × 4 mesh of k-points by up to 0.01. A shift between two layers includes this model's interface dipole. Its error can only be judged from the band offsets, which have the functional's own error too. In our DFT code's HSE06 its barrier for holes from 4H-SiC into amorphous SiO₂, at its (0001) face, is 0.64 eV (23%) under the median of 4 laboratories' measurements, which span 1.1 eV. Over this study's defects the size checks average 0.02, 0.03 and 0.07 eV at charges 0, ±1 and ±2 (about 9, 3 and 6% of the initial-state changes), though far-reaching forms have none. At ±3 and ±4, where few have one, the correction for the defect's images averages 0.4 eV (25%). No higher charge has one, so those are the least sure. ", "conventions": "A shift is positive where the binding energy is higher, and counts from a layer's mean line in the clean stack: Si 2p from that of the 4H-SiC and O 1s from that of the amorphous SiO₂. A mean line is that of the layer's regular inner atoms, with their mean initial state and the mean screening of up to three of them. A shift's initial-state part is that of the core's Kohn–Sham level in the ground state, and its final-state part is the rest, which comes from how the hole is screened. Each binding energy is calculated as a difference from the same line in a gas, and put on an absolute scale by the measured Cl 2p₃/₂ at 207.22 eV in HCl (as given in Jolly, Lawrence Berkeley Laboratory report LBL-2565, 1974, on an old scale that is probably about 0.2 eV low), Si 2p at 107.3 eV in SiH₄ (as given in Ozaki, arXiv:1607.05544, 2016) and O 1s at 539.9 eV in H₂O (as given in Huang, J. Chem. Theory Comput., 20, 7990, 2024). A shift uses no measured value. The valence edge of 4H-SiC is its bulk's, at the layer's middle in the clean stack, in each functional's own bands, and a crystal's includes spin–orbit coupling. Its distance from this cell's last filled level is our DFT code's, with r²SCAN's for PBEsol. A measurement from the Fermi level is higher by that level's height over the edge. An IAO charge is an atom's charge in our DFT code's intrinsic atomic orbitals, in HSE06, without the hole. Atoms keep their numbers in the clean stack. A depth counts from the plane that divides two layers, which an interface's own atoms can lie on either side of. Interface 1 is the Si face, (0001), of 4H-SiC under SiO₂. Interface 2 is the C face, (000-1), of 4H-SiC under SiO₂. Added atoms follow the last. A change is an atom's binding energy with the defect, less its own in the clean stack. Places in Å count from the defect's centre, with z across the layers.", "mean_lines_of_the_clean_stack": [{"line": "Si 2p", "layer": "4H-SiC", "inner_atoms": 60, "of_which_a_hole_counts_in_the_mean": 1, "shift_eV": "the zero", "Si 2p binding energy from the valence edge of 4H-SiC, eV": {"HSE06": 99.22, "r²SCAN": 99.57, "PBEsol": 99.78}, "standard_deviation_of_their_initial_state_shifts_in_PBEsol_eV": 0.14, "slope_of_the_layer's_initial_state_shifts_along_z_in_PBEsol_eV_per_nm": -0.16, "part of the line that is screening by the other layers, in the continuum model, eV": 0.04}, {"line": "Si 2p", "layer": "amorphous SiO₂", "inner_atoms": 13, "of_which_a_hole_counts_in_the_mean": 3, "shift_eV": {"HSE06": 2.51, "r²SCAN": 2.57, "PBEsol": 2.38}, "Si 2p binding energy from the valence edge of 4H-SiC, eV": {"HSE06": 101.73, "r²SCAN": 102.15, "PBEsol": 102.16}, "standard_deviation_of_their_initial_state_shifts_in_PBEsol_eV": 0.21, "slope_of_the_layer's_initial_state_shifts_along_z_in_PBEsol_eV_per_nm": 0.25, "part of the line that is screening by the other layers, in the continuum model, eV": -0.19}, {"line": "O 1s", "layer": "amorphous SiO₂", "inner_atoms": 29, "of_which_a_hole_counts_in_the_mean": 3, "shift_eV": "the zero", "O 1s binding energy from the valence edge of 4H-SiC, eV": {"HSE06": 530.75, "r²SCAN": 531.24, "PBEsol": 531.48}, "standard_deviation_of_their_initial_state_shifts_in_PBEsol_eV": 0.14, "slope_of_the_layer's_initial_state_shifts_along_z_in_PBEsol_eV_per_nm": 0.25, "part of the line that is screening by the other layers, in the continuum model, eV": -0.17}], "the_same_atoms_in_the_clean_stack": [{"atom": "Si188", "place": "4.6 Å into the amorphous SiO₂ from interface 1", "bonds_angstrom": {"H189": 1.459, "O274": 1.61, "O276": 1.619, "O224": 1.66}, "iao_charge": 1.55, "Si 2p shift, eV": {"HSE06": 1.78, "r²SCAN": 1.85, "PBEsol": 1.69}, "parts_of_PBEsol's_shift_eV": {"initial_state": 0.18, "final_state": 1.51}}, {"atom": "O224", "place": "3.0 Å into the amorphous SiO₂ from interface 1", "bonds_angstrom": {"Si205": 1.611, "Si188": 1.66}, "bond_angles_degrees": [119], "iao_charge": -0.92, "O 1s shift, eV": {"HSE06": -0.21, "r²SCAN": -0.2, "PBEsol": -0.24}, "parts_of_PBEsol's_shift_eV": {"initial_state": 0.01, "final_state": -0.25}}], "with_the_defect": [{"charge": "0", "net_spin_moment_mu_B": 0, "Fermi levels at which our DFT code's HSE06 has it lowest of the charges that stayed at the defect, in eV over the valence edge of 4H-SiC where that layer comes nearest, in a gap of 3.13 eV": [0.0, 3.13], "place": "5.0 Å into the amorphous SiO₂ from interface 1", "new_bonds_angstrom": {"Si188–Cl283": 2.01}, "atoms_with_a_hole": [{"atom": "Cl283", "which": "added", "place": "5.5 Å into the amorphous SiO₂ from interface 1", "bonds_angstrom": {"Si188": 2.014}, "iao_charge": -0.27, "Cl 2p₃/₂ binding energy from the valence edge of 4H-SiC, eV": {"HSE06": 198.02, "r²SCAN": 198.49, "PBEsol": 198.68}}, {"atom": "Si188", "which": "bonded to the added Cl", "place": "4.6 Å into the amorphous SiO₂ from interface 1", "bonds_angstrom": {"O274": 1.597, "O276": 1.605, "O224": 1.645, "Cl283": 2.014}, "iao_charge": 1.66, "Si 2p shift, eV": {"HSE06": 2.5, "r²SCAN": 2.56, "PBEsol": 2.34}, "parts_of_PBEsol's_shift_eV": {"initial_state": 0.97, "final_state": 1.37}, "change_eV": {"HSE06": 0.72, "r²SCAN": 0.71, "PBEsol": 0.66}, "parts_of_PBEsol's_change_eV": {"initial_state": 0.79, "final_state": -0.13}}, {"atom": "O224", "which": "2.3 Å from the defect's centre", "place": "3.0 Å into the amorphous SiO₂ from interface 1", "bonds_angstrom": {"Si205": 1.619, "Si188": 1.645}, "bond_angles_degrees": [122], "iao_charge": -0.91, "O 1s shift, eV": {"HSE06": 0.03, "r²SCAN": 0.03, "PBEsol": -0.03}, "parts_of_PBEsol's_shift_eV": {"initial_state": 0.25, "final_state": -0.28}, "change_eV": {"HSE06": 0.23, "r²SCAN": 0.22, "PBEsol": 0.21}, "parts_of_PBEsol's_change_eV": {"initial_state": 0.23, "final_state": -0.02}}], "near_atoms_angstrom": {"Si188": [0.66, -0.63, -0.43], "Cl283": [-0.66, 0.63, 0.43], "O276": [2.02, -0.47, 0.41], "O274": [0.19, -2.15, -0.28], "O224": [0.97, -0.35, -2.02], "O248": [-1.39, -1.12, -2.33], "O245": [1.56, 2.46, -0.73], "Si205": [-0.08, -0.74, -3.19], "O259": [-2.88, -1.08, 1.2], "O235": [-0.7, 2.61, -1.98], "Si203": [3.49, -0.58, -0.26], "Si199": [-0.72, -3.43, -0.57], "Si218": [0.35, 3.45, -1.11], "O247": [3.7, 0.83, -1.03], "Si193": [-3.4, -1.97, -0.06], "O254": [-0.36, 3.94, 0.24], "O264": [-2.79, 1.09, -2.62], "O244": [3.51, -1.87, -1.24], "Si212": [-3.63, -0.45, 2.49]}, "PBEsol's initial-state changes of the near atoms' lines, with no hole, eV": {"Si188 2p": 0.79, "O276 1s": 0.15, "O274 1s": 0.19, "O224 1s": 0.23, "O248 1s": -0.01, "O245 1s": -0.06, "Si205 2p": 0.1, "O259 1s": -0.13, "O235 1s": -0.07, "Si203 2p": 0.06, "Si199 2p": 0.09, "Si218 2p": -0.03, "O247 1s": 0.08, "Si193 2p": 0.0, "O254 1s": -0.02, "O264 1s": 0.01, "O244 1s": 0.07, "Si212 2p": -0.03}}], "agreement_of_the_functionals_on_the_changes": {"margin": 0.1, "all methods": {"on_each_atom's_sign": {"agree": 2, "disagree": 0}, "on_each_pair's_order": {"agree": 1, "disagree": 0}}, "r²SCAN against HSE06": {"on_each_atom's_sign": {"agree": 2, "disagree": 0}, "on_each_pair's_order": {"agree": 1, "disagree": 0}, "mean_difference": -0.01, "mean_absolute_difference_as_percent_of_the_mean_size": 2.1, "mean_absolute_difference_in_changes_between_atoms_as_percent_of_their_mean_size": 0.0}, "PBEsol against HSE06": {"on_each_atom's_sign": {"agree": 2, "disagree": 0}, "on_each_pair's_order": {"agree": 1, "disagree": 0}, "mean_difference": -0.04, "mean_absolute_difference_as_percent_of_the_mean_size": 8.4, "mean_absolute_difference_in_changes_between_atoms_as_percent_of_their_mean_size": 8.2}}, "median minutes for one hole on 32 CPUs, with each functional starting from the last one's orbitals": {"PBEsol": 2.7, "r²SCAN": 3.5, "HSE06": 18.0}, "run_times": ["single points of the ground state in VASP, in PBEsol, then r²SCAN, then HSE06, 2 runs (282 atoms): 1,246 to 2,260 s each on 32 vCPUs (AMD EPYC, Intel Xeon).", "single points with a core hole in VASP, in PBEsol, then r²SCAN, then HSE06, 12 runs (282 atoms): 676 to 1,884 s each on 32 vCPUs (AMD EPYC, Intel Xeon)."]}